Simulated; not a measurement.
{"formula": "C9H14N4O", "space_group": "P-1", "property": "refractive index and optical absorption", "method": {"name": "r²SCAN+rVV10 by independent particles, moved to HSE06's gap, without excitons, local fields, phonons or spin–orbit coupling", "program": "dft", "known_error": "In our tests on three crystals of molecules or rare-gas atoms the refractive index was 6 to 9% too high, partly because their relaxed cells are denser than the measured ones."}, "notes": ["Local fields, which are strong in a molecule or a molecular ion, would lower the index most along its bonds, and can halve the birefringence, though they hardly changed a carbonate's.", "The onsets rest on HSE06's gap, which is too narrow in such crystals, and leave out excitons, which lower a real edge and so take back much of that error, or reverse it. In our two tests, that gap lay 0.3 and 0.4 eV above the measured edge of absorption.", "Coordinates of k are in the reciprocal axes of the conventional cell.", "The remaining notes are on the crystal's structure and ground state.", "In a crystal of molecules, the gap in r²SCAN+rVV10 was typically 35 to 45% narrower than by G₀W₀ in our tests."], "caution": "Some of these results are doubtful; see the notes after them.", "values": {"refractive_index_at_long_wavelengths": 1.66, "electronic_permittivity": 2.76, "refractive_index_at_589_nm": 1.68, "refractive_index_at_589_nm_by_polarisation": {"at 44° from b": 1.58, "at 37° from c": 1.7, "at 46° from b": 1.75}, "birefringence_at_long_wavelengths": 0.16, "birefringence_at_589_nm": 0.171, "abbe_number": 51, "onset_of_direct_absorption_at_1_per_μm_eV": 5.07, "onset_above_band_gap_eV": 0.03, "onset_of_direct_absorption_at_10_per_μm_eV": 5.58, "direct_absorption_at_589_nm_per_μm": 0, "efficiency_of_an_ideal_solar_cell_0.5_μm_thick_by_direct_absorption_percent": 0.0}, "structure": {"cell": {"a": 6.325, "b": 8.109, "c": 9.042, "alpha": 105.7, "beta": 91.21, "gamma": 93.62}, "sites": [["C", "2i", -0.0132, 0.3457, 0.1416], ["C", "2i", 0.05, 0.422, 0.3142], ["C", "2i", 0.2062, 0.1124, 0.1244], ["C", "2i", 0.2518, 0.025, 0.6669], ["C", "2i", 0.278, 0.3802, 0.3413], ["C", "2i", 0.2792, 0.1829, 0.2966], ["C", "2i", 0.3489, 0.3675, 0.0683], ["C", "2i", 0.4244, 0.4523, 0.2376], ["C", "2i", 0.484, 0.1172, 0.3288], ["H", "2i", -0.0149, 0.1432, 0.6484], ["H", "2i", 0.056, 0.6323, 0.6145], ["H", "2i", 0.0488, 0.5526, 0.9113], ["H", "2i", 0.039, 0.561, 0.3486], ["H", "2i", 0.0647, 0.0254, 0.1135], ["H", "2i", 0.1135, 0.1952, 0.8319], ["H", "2i", 0.1542, 0.7437, 0.8747], ["H", "2i", 0.1654, 0.1364, 0.3688], ["H", "2i", 0.312, 0.4645, 0.0101], ["H", "2i", 0.3295, 0.0415, 0.058], ["H", "2i", 0.3275, 0.4335, 0.4622], ["H", "2i", 0.4197, 0.5918, 0.2668], ["H", "2i", 0.4112, 0.5734, 0.7423], ["H", "2i", 0.4693, 0.2912, 0.0025], ["O", "2i", 0.4165, 0.8138, 0.5345], ["N", "2i", 0.12, 0.1516, 0.7142], ["N", "2i", 0.1573, 0.2513, 0.0569], ["N", "2i", 0.2354, 0.9093, 0.5315], ["N", "2i", 0.423, 0.0102, 0.7579]], "relaxed_in": "r²SCAN+rVV10", "starting_structure": "a measured one from the Crystallography Open Database"}, "ground_state": {"method": "r²SCAN+rVV10", "program": "dft", "energy_above_hull_meV_per_atom": 208, "magnetic_order": "none"}, "notes_on_the_results": {"notes": ["Every transition is moved up by 1.09 eV, which makes the least direct gap 5.06 eV, as in HSE06. The band gap in HSE06 is 5.04 eV, and without phonons nothing is absorbed between the two.", "The transition across r²SCAN+rVV10's least direct gap, at a point near k = (0.17, 0.36, −0.61), is weak: its Kane energy 2|p|²/m is 0.07 eV, as a mean over polarisations. The first transition at that point whose mean Kane energy is 1 eV or more lies 1.78 eV higher.", "Some polarisation reaches 1 per μm at 5.06 eV, but from 5.94 to 6.34 eV none does, and only at 6.76 eV do they all. The first polarisation lies at 38° from c and the last at 34° from b, 86° apart. In between, the strongest absorption falls back to 0.01 per μm, at 6.19 eV.", "Up to 12 eV, the mean ε₂, smoothed by 0.1 eV, has peaks of 0.97 at 5.7 eV, 1.9 at 7.0 eV and 1.8 at 7.7 eV.", "A weaker band lies below the main absorption, and the onset at 1 per μm may be either's.", "The remaining notes are on the crystal's structure and ground state.", "Its volume ends 8% smaller than in the measured structure from which it began. The calculation leaves out thermal and zero-point expansion."]}, "run_times": {"this_property": ["HSE06 single point with band energies (56 atoms, 18 k-points, bands at 9 k-points): 31 s on 16 vCPUs (AMD EPYC).", "r²SCAN+rVV10 single point with independent-particle optics (56 atoms, 36 k-points, 18-point k-mesh for the optics, 196 bands, k·p interpolation between the k-points): 29 s on 16 vCPUs (AMD EPYC).", "r²SCAN+rVV10 single point with independent-particle optics (56 atoms, 36 k-points, 1 k-point for the optics, 79 empty bands): 25 s on 16 vCPUs (AMD EPYC).", "Together these used 23 vCPU-minutes."]}}